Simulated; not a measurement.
{"step": "OOH* → O2* + H*", "face": "Cu(111)", "about": "Part of a network of reactions for the thermal atomic layer deposition of Cu on itself. The slab was cut from the crystal at rev-vdW-DF2's lattice (a = 3.608 Å), and is 6.2 Å thick, with its lowest 50% of atoms held. In rev-vdW-DF2's tests of this slab with Cl, CO and an adatom, a finer k-mesh than the energies' moved an energy of adsorption by up to 0.02 eV (1.4%), a wider cell (where the site was the same) by 0.03 eV (2.2%), and more held layers by 0.04 eV (3.0%), where the percentages are of those energies' mean size.", "method": "Plane-wave PAW DFT in our DFT code. rev-vdW-DF2 made the structures and vibrations, from starts that learned potentials proposed, and r²SCAN+rVV10, optB88-vdW and RPBE are single points on those structures. optB88-vdW is close kin to rev-vdW-DF2, so their agreement shows little, and RPBE has no dispersion, so it binds large fragments too weakly. A star marks what is adsorbed. Each fragment is alone in its cell on a clean face, where a film that grows is crowded and rough. Energies are electronic, with no zero-point energy unless they say so. The slab is Cu64, with its lowest 32 atoms held, in a cell of 0.90 nm² by 22.5 Å, with a dipole correction. Its k-mesh is 2×2 shifted for structures and 4×4 shifted for energies, which are extrapolated from a Gaussian smearing of 0.2 eV. Each energy had a search for lower electronic states. rev-vdW-DF2's also tested for a magnet, and the other methods have spin only where it found one. Wavenumbers are with the slab held still, so by the reduced mass the stretch of a bond to one of its atoms is too low, by up to about half where that atom is much the lighter. Reactants and products are each at their lowest found, and apart, from runs that aren't among those timed here. For a metal complex that any cycle doses, a whole silane, H2, O2, O3 and N2O, that is only among the forms in which it lands from the gas. Atoms count as bonded within 1.22 times the sum of their covalent radii plus 0.1 Å, and hollows of different stacking aren't told apart.", "search": "The learned potential PET-MAD began 18 scans and 40 guesses with the bonds half made, and refined the lowest, which it also tried at 24 other places. Another learned potential climbed from 32 copies of the lowest tops. DFT tried 2 of the lowest paths, and a lower one may exist. Moves between sites and conformers are taken to be faster than the step. One calculator jumped between all these structures, which is the likely cause of any warning on its trajectory's energy.", "known_errors": ["Against 15 barriers of small molecules on Ru, Rh, Ir and NiAl, derived from measurements (three are those of functionals that match molecular beams, one of them RPBE), the mean absolute error was 0.41 eV (46% of the mean size) in rev-vdW-DF2, 0.50 (55%) in r²SCAN+rVV10, 0.35 (39%) in optB88-vdW and 0.16 (18%) in RPBE. On average rev-vdW-DF2 put the 7 from the gas 0.56 eV (77%) too low, the 5 splittings on the surface 0.29 eV (31%) too low and the 3 recombinations 0.28 eV (22%) too high. In rev-vdW-DF2, 29 differences between them of over 0.2 eV (0.87 on average) were 58% off, and 86% had the right sign. So rev-vdW-DF2 missed our pass mark (0.2 eV and 25%, with differences under 50% off and 85% right in sign). RPBE met it. Trends between faces are barely tested. No measured case had a halogen, a precursor or a large ligand, or was on Mo or a silicide.", "A random 162 steps were searched again on PET-MAD alone, about three times as hard and from another seed. In rev-vdW-DF2 its top was over 0.1 eV lower (about 14% of a typical barrier) in 24, and that much higher in 11. Only 10 of the lower ones were converged saddles that lead to the products, and those were at most 0.5 eV lower.", "As a test of the program alone, VASP made r²SCAN+rVV10 single points on the same structures for 1099 steps of smaller fragments without spin. Its barriers differed from our DFT code's by a mean 0.004 eV (0.6% of their mean size), and by at most 0.03."], "outcome": "The top is a saddle that was converged on DFT's forces, with a negative curvature along its mode. DFT relaxations from its two sides gave the structures before and after it. Those could stop at 0.05 eV/Å, so either may be a shelf and no true minimum.", "top_above_the_reactants_eV": {"rev-vdW-DF2": 1.25, "r²SCAN+rVV10": 1.31, "optB88-vdW": 1.29, "RPBE": 1.28, "range": "0.06 eV, 5% of their mean size (0.06 eV without RPBE)"}, "reaction_energy_eV": {"rev-vdW-DF2": 0.5, "r²SCAN+rVV10": 0.37, "optB88-vdW": 0.51, "RPBE": 0.58, "range": "0.21 eV, 43% of their mean size (0.14 eV without RPBE)", "signs": "agree"}, "rates": {"about": "By transition-state theory, at kT/h over the highest in free energy of the top and the two sides, with no tunnelling, diffusion or count of equivalent paths. Where two fragments meet, a constant is per site, and is to be multiplied by both coverages. The adsorbate's atoms vibrate harmonically on a rigid slab, with imaginary modes and those under 50 cm⁻¹ raised to that, which understates the entropy of what is loosely bound.", "°C": [200, 300, 400], "forward": {"rev-vdW-DF2_zero_point_change_to_the_top_eV": -0.18, "rev-vdW-DF2_prefactor_over_the_top_at_300_°C_per_s": "3.9e+12", "log10_rate_constant_per_s": {"rev-vdW-DF2": [1.2, 3.2, 4.7], "r²SCAN+rVV10": [0.5, 2.7, 4.2], "optB88-vdW": [0.8, 2.8, 4.3], "RPBE": [0.9, 3.0, 4.4], "range": [0.7, 0.5, 0.5], "range_without_RPBE": [0.7, 0.5, 0.5]}}, "backward": {"rev-vdW-DF2_zero_point_change_to_the_top_eV": -0.06, "rev-vdW-DF2_prefactor_over_the_top_at_300_°C_per_s": "9.9e+12", "log10_rate_constant_per_s": {"rev-vdW-DF2": [5.5, 6.9, 7.9], "r²SCAN+rVV10": [3.5, 5.2, 6.4], "optB88-vdW": [5.2, 6.6, 7.6], "RPBE": [6.1, 7.3, 8.2], "range": [2.6, 2.1, 1.8], "range_without_RPBE": [2.0, 1.7, 1.5]}}}, "in_rev-vdW-DF2": {"apart": {"OOH*": "O to 2 Cu; O to 1 Cu", "H*": "H to 3 Cu", "O2*": "O to 2 Cu (×2)"}, "along_the_path": {"before": {"eV_against_the_top_on_the_structures_mesh": -1.27, "parting_O2–H3_Å": 0.98, "bonded": "O to 2 Cu; O to 1 Cu"}, "top": {"eV_against_the_top_on_the_structures_mesh": 0.0, "parting_O2–H3_Å": 1.63, "bonded": "O to 2 Cu; O to 1 Cu; H to 2 Cu"}, "after": {"eV_against_the_top_on_the_structures_mesh": -0.61, "parting_O2–H3_Å": 2.86, "bonded": "O to 2 Cu (×2); H to 3 Cu"}}, "at_the_top": {"bonds_to_the_slab_Å": {"O1–Cu(s)": [2.0, 2.01], "O2–Cu(s)": [2.01], "H3–Cu(s)": [1.69, 1.75]}, "own_bonds_Å": {"O1–O2": 1.44}, "bader_charge_e": -0.91, "bader_charges_e": {"O1": -0.51, "O2": -0.4, "H3": -0.0}, "work_function_eV": {"clean": 5.02, "with_it": 5.49}, "d_band_centre_of_the_bonded_atoms_when_clean_eV": -2.44, "largest_move_of_a_slab_atom_Å": 0.13, "wavenumbers_cm-1": "688i 140 200 312 327 375 664 803 915", "structure_Å": "O1 0.00 0.00 1.56; O2 -1.20 0.71 1.91; H3 -1.12 2.14 1.14; Cu(s) -0.42 -1.28 0.08; Cu(s) 0.91 0.96 0.05; Cu(s) -1.84 0.99 0.03; Cu(s) -0.45 3.19 0.01"}}, "run_times": ["a search for a fragment's poses with the learned potential PET-MAD (67 atoms): 192 s on 16 vCPUs (Intel Xeon).", "a search for a step's saddles with the learned potential PET-MAD (67 atoms): 711 s on 16 vCPUs (AMD EPYC).", "rev-vdW-DF2 search for a saddle and its ends in our DFT code, with the learned potential PET-MAD choosing the steps (67 atoms): 818 s on 16 vCPUs (Intel Xeon).", "rev-vdW-DF2 relaxation of a slab in our DFT code (64 atoms): 33 s on 16 vCPUs (AMD EPYC).", "rev-vdW-DF2 single point on a slab in our DFT code, with a search for lower electronic states, 3 runs (64 to 67 atoms): 61 to 391 s each on 16 vCPUs (AMD EPYC, Intel Xeon).", "r²SCAN+rVV10 single point on a slab in our DFT code, with a search for lower electronic states, 2 runs (64 to 67 atoms): 156 to 203 s each on 16 vCPUs (AMD EPYC).", "optB88-vdW single point on a slab in our DFT code, with a search for lower electronic states, 2 runs (64 to 67 atoms): 51 to 65 s each on 16 vCPUs (AMD EPYC).", "RPBE single point on a slab in our DFT code, with a search for lower electronic states, 2 runs (64 to 67 atoms): 42 to 66 s each on 16 vCPUs (AMD EPYC).", "searches for saddles and their ends with a learned potential, and not DFT (67 atoms): 14 s on one shared H100.", "rev-vdW-DF2 force constants of an adsorbate by finite differences in our DFT code (67 atoms): 203 s on 16 vCPUs (AMD EPYC)."]}